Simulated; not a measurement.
{"formula": "SrCaPdSi3", "space_group": "Fmmm", "property": "orbital make-up of the electronic states", "method": {"name": "r²SCAN, with Löwdin's projections of the states", "program": "our DFT code", "known_error": "In our tests on 61 crystals, our DFT code and VASP agreed within 0.05 eV on a centre and 1 point on a share nine times in ten, but another choice of orbitals often changes a share by 10 to 60% of itself, and typically moves a centre by 0.1 eV, or by 0.3 for an early metal's d and 0.7 for a metal's p."}, "notes": ["Our DFT code projects the states on free atoms' orbitals, made orthogonal by Löwdin's method, and our own script averages over energy, so counts and shares are approximate.", "A shell's centre is the mean energy of the middle 80% of its filled states, over all its element's atoms, and its marks are the means around their 10% and 90% points. Its count includes its share of the bonds, so a formally empty shell has one too.", "Energies are from the Fermi level, and states are counted down to −12 eV, or −17 for Si 3p. A shell may have gaps between its marks, so its centre is a mean and needn't be a level. Weight in a distant band can pull a mark far out, and the centre too.", "Densities of states are of both spins, and are converged to about 5%, except beside narrow peaks and in dips. Those at the Fermi level are averaged over about 0.1 eV, so beside a steep edge they take in its tail.", "The rest of the states lies in shells that aren't named, such as most elements' outer s, or in no orbital, as between the atoms. Most metals' empty p shells aren't projected on, so their neighbours' counts and shares take in part of that weight.", "The empty d shells of Sr and Ca are projected on for the shares, and not for the counts.", "The d shells of Sr and Ca are wide enough to take in part of the neighbours' states, so their weight at the Fermi level can be too high."], "structure": {"cell": {"a": 8.245, "b": 8.919, "c": 14.353}, "sites": [["Sr", "8f", 0.25, 0.25, 0.25], ["Ca", "8h", 0, 0.2468, 0], ["Pd", "8i", 0, 0, 0.1658], ["Si", "8i", 0, 0, 0.3358], ["Si", "16n", 0.2488, 0, 0.4187]], "relaxed_in": "r²SCAN", "starting_structure": "a calculated one from the Open Quantum Materials Database"}, "values": {"filled_shells": {"Pd 4d": {"electrons_per_atom": 9.5, "centre_eV": -3.24, "lower_mark_eV": -4.5, "upper_mark_eV": -1.8}, "Si 3p": {"electrons_per_atom": 3.3, "centre_eV": -2.74, "lower_mark_eV": -6.5, "upper_mark_eV": -0.5}}, "states_at_the_fermi_level_per_eV_per_atom": 0.36, "mean_states_per_eV_per_atom_in_ranges_from_the_fermi_level": {"−1.5 to 0 eV": 0.52, "−0.3 to 0 eV": 0.45, "0 to 0.3 eV": 0.35, "0 to 1.5 eV": 0.28}, "shares_at_the_fermi_level_percent": {"Si 3p": 53, "Sr 4d": 14, "Ca 3d": 13, "Pd 4d": 10, "the rest": 10}, "states_at_the_fermi_level_per_eV_per_atom_of_its_element": {"Sr 4d": 0.31, "Ca 3d": 0.27, "Pd 4d": 0.21, "Si 3p": 0.39}}, "ground_state": {"method": "r²SCAN", "program": "our DFT code", "energy_above_hull_meV_per_atom": 18, "magnetic_order": "none"}, "notes_on_the_results": {"notes": ["Within 1.5 eV of the Fermi level the density of states, per eV and atom and averaged over about 0.1 eV, is highest (0.73) at −1.45 eV. It stays above half of that from −2.28 to −0.03 eV, which reaches beyond those 1.5 eV. Within 1.5 eV of the Fermi level it is lowest (0.13) at +0.70 eV."]}, "run_times": {"this_property": ["Our DFT code, r²SCAN single point with density of states, 2 runs (12 atoms, 7×7×7 k-mesh, 12×12×12 k-mesh for the density of states): 19 to 20 s each on 16 vCPUs (AMD EPYC).", "Of these, the runs added for the analysis of the shells (methods run: r²SCAN) used 5.3 vCPU-minutes.", "Of these, the runs added for the analysis of the Fermi level (methods run: r²SCAN) used 5.1 vCPU-minutes.", "A calculation may also rest on runs that weren't added for it."]}}